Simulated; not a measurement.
{"formula": "RbN3", "space_group": "I4/mcm", "property": "band gap", "method": {"name": "HSE06, without phonons or spin–orbit coupling, but for the values that name the coupling", "program": "dft"}, "notes": ["Coordinates of k are in the reciprocal axes of the conventional cell.", "The remaining notes are on the crystal's structure and ground state.", "r²SCAN makes azides too stable beside N₂. So an azide can seem stable though the real one would release energy by giving off N₂."], "values": {"band_gap_eV": 5.54, "gap_type": "direct", "valence_top_at": "zone-boundary point k = (0, 0, 1)", "conduction_bottom_at": "zone-boundary point k = (0, 0, 1)", "least_direct_gap_eV": 5.54, "band_gap_with_spin_orbit_eV": 5.54}, "structure": {"cell": {"a": 6.314, "c": 7.481}, "sites": [["Rb", "4a", 0, 0, 0.25], ["N", "4d", 0, 0.5, 0], ["N", "8h", 0.1318, 0.6318, 0]], "relaxed_in": "r²SCAN", "starting_structure": "a measured one from the Crystallography Open Database"}, "ground_state": {"method": "r²SCAN", "program": "dft", "energy_above_hull_meV_per_atom": 0, "band_gap_eV": 4.7, "magnetic_order": "none"}, "notes_on_the_results": {"notes": ["Spin–orbit coupling doesn't change the gap in r²SCAN on this structure, and so is taken not to change HSE06's."], "on_the_method": {"known_error": "In our tests on crystals other than halides to which it gave 4 to 6 eV, HSE06 missed 14 measured band gaps by 0.4 eV on average, nearly always too narrow, and 28 edges of absorption by as much, either way."}}, "run_times": {"this_property": ["HSE06 single point with band energies (8 atoms, 45 k-points, bands at 4 k-points): 5 s on 16 vCPUs (AMD EPYC).", "r²SCAN+SOC single point with band energies (8 atoms, 75 k-points, with a search for the band edges over many further k-points): 6 s on 16 vCPUs (AMD EPYC).", "Together these used 2.9 vCPU-minutes.", "Of these, the runs added for a study of the band edges with spin–orbit coupling (methods run: r²SCAN+SOC) used 96 vCPU-seconds.", "A calculation may also rest on runs that weren't added for it."]}}